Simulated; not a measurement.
{"formula": "GdCu4In", "space_group": "F-43m", "property": "altermagnetism and spin splitting", "method": {"name": "r²SCAN", "program": "dft", "known_error": "Its classing of a given order agreed with a second analysis for all 137 antiferromagnets in our tests, so it is as sure as the calculated order and structure."}, "notes": ["The remaining notes are on the crystal's structure and ground state.", "r²SCAN can choose the wrong magnetic order in a metal."], "values": {"is_altermagnet": false, "largest_spin_moment_within_a_sphere_μB": 7.07}, "measured": ["Measured: ordered moment 6.9 μB (for Gd, 2 K, hot-neutron powder diffraction)."], "structure": {"cell": {"a": 7.206}, "sites": [["Gd", "4a", 0, 0, 0], ["Cu", "16e", 0.6244, 0.6244, 0.6244], ["In", "4c", 0.25, 0.25, 0.25]], "relaxed_in": "r²SCAN", "starting_structure": "a calculated one from the Materials Project"}, "ground_state": {"method": "r²SCAN", "program": "dft", "energy_above_hull_meV_per_atom": 0, "magnetic_order": "antiferromagnetic"}, "notes_on_the_results": {"notes": ["In the calculated order, spins are opposed in 2/3 of the Gd–Gd pairs at 5.10 Å and in 1/3 at 7.21 Å. The real crystal's pattern can be another.", "It isn't an altermagnet, since a translation takes one spin's atoms to the other's, which makes the two spins' bands the same at every k-point. None of the orders that were searched is one."]}}